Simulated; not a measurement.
{"formula": "CaNbF7", "space_group": "P2_1/m", "property": "spin–orbit splittings at the band edges", "method": {"name": "r²SCAN with spin–orbit coupling", "program": "dft", "known_error": "In our tests on 11 semiconductors with no atom heavier than tellurium, r²SCAN's split-off energies were typically 5% under the measured ones (in Carrier and Wei, arXiv:cond-mat/0403409), while its gaps are usually too narrow, and its spin splittings have had only one test against measurement (Sakano et al., arXiv:1205.3005)."}, "notes": ["The bands, and so the gap, were made self-consistent with spin–orbit coupling, with no atom moved.", "The crystal has an inversion, which with time reversal keeps every level twofold, so no band's spins are split.", "Coordinates of k are in the reciprocal axes of the conventional cell.", "The remaining notes are on the crystal's structure and ground state.", "The gap of a halide in r²SCAN is typically 25 to 35% too narrow, by our tests."], "structure": {"cell": {"a": 4.757, "b": 7.016, "c": 6.522, "beta": 94.76}, "sites": [["Ca", "2e", 0.0265, 0.25, 0.3246], ["Nb", "2e", 0.4765, 0.25, 0.7818], ["F", "2e", 0.1747, 0.25, 0.9569], ["F", "2e", 0.5998, 0.25, 0.4988], ["F", "2e", 0.6704, 0.25, 0.0606], ["F", "4f", 0.1923, 0.0744, 0.6323], ["F", "4f", 0.3131, 0.5181, 0.2162]], "relaxed_in": "r²SCAN", "starting_structure": "a guess, made by putting other elements into another crystal's structure, and relaxing or resizing it with learned potentials"}, "values": {"r²SCAN_gap_without_the_coupling_eV": 5.23, "r²SCAN_gap_with_the_coupling_eV": 5.23, "valence_top_at": "Γ", "conduction_bottom_at": "near k = (0.5, 0.33, −0.5)", "valence_spin_splitting_meV": 0, "valence_spin_splitting_coefficient_α_eV_Å": 0, "conduction_spin_splitting_meV": 0, "conduction_spin_splitting_coefficient_α_eV_Å": 0}, "ground_state": {"method": "r²SCAN", "program": "dft", "energy_above_hull_meV_per_atom": 0, "magnetic_order": "none"}, "notes_on_the_results": {"notes": ["Without the coupling, neither edge is a threefold level that lies clear of the other bands, so no split-off energy is given."]}, "run_times": {"this_property": ["r²SCAN+SOC single point with band energies (18 atoms, 48 k-points, with a search for the band edges over many further k-points): 14 s on 16 vCPUs (AMD EPYC)."]}}